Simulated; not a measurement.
{"formula": "Ca4Si3O9(OH)2", "space_group": "Ama2", "property": "spin–orbit splittings at the band edges", "method": {"name": "r²SCAN with spin–orbit coupling", "program": "dft", "known_error": "In our tests on 11 semiconductors with no atom heavier than tellurium, r²SCAN's split-off energies were typically 5% under the measured ones (in Carrier and Wei, arXiv:cond-mat/0403409), while its gaps are usually too narrow, and its spin splittings have had only one test against measurement (Sakano et al., arXiv:1205.3005)."}, "notes": ["The bands, and so the gap, were made self-consistent with spin–orbit coupling, with no atom moved.", "The remaining notes are on the crystal's structure and ground state.", "The gap in r²SCAN is typically 20 to 30% too narrow, by our tests."], "values": {"r²SCAN_gap_without_the_coupling_eV": 5.52, "r²SCAN_gap_with_the_coupling_eV": 5.52, "valence_top_at": "Γ", "conduction_bottom_at": "Γ", "valence_spin_splitting_meV": 1, "valence_spin_splitting_coefficient_α_eV_Å": "under 0.05", "conduction_spin_splitting_meV": 0, "conduction_spin_splitting_coefficient_α_eV_Å": "under 0.05"}, "structure": {"cell": {"a": 20.533, "b": 10.349, "c": 9.094}, "sites": [["Ca", "4a", 0, 0, 0], ["Ca", "4a", 0, 0, 0.4074], ["Ca", "4b", 0.25, 0.1166, 0.5203], ["Ca", "4b", 0.25, 0.3346, 0.2336], ["Ca", "8c", 0.1371, 0.0938, 0.2232], ["Ca", "8c", 0.1466, 0.0984, 0.8458], ["H", "4b", 0.25, 0.0085, 0.9991], ["H", "4b", 0.25, 0.4539, 0.7548], ["H", "8c", 0.1511, 0.3378, 0.7664], ["Si", "8c", 0.0037, 0.2136, 0.6908], ["Si", "8c", 0.1261, 0.3013, 0.5328], ["Si", "8c", 0.1269, 0.3831, 0.0431], ["O", "4b", 0.25, 0.0138, 0.8933], ["O", "4b", 0.25, 0.0462, 0.2703], ["O", "8c", 0.0252, 0.142, 0.2128], ["O", "8c", 0.0367, 0.1472, 0.8301], ["O", "8c", 0.0534, 0.3822, 0.121], ["O", "8c", 0.0585, 0.2168, 0.5532], ["O", "8c", 0.1101, 0.453, 0.5224], ["O", "8c", 0.1114, 0.4309, 0.8772], ["O", "8c", 0.1622, 0.2436, 0.0501], ["O", "8c", 0.1698, 0.2428, 0.4025], ["O", "8c", 0.1698, 0.2793, 0.6873], ["O", "8c", 0.1736, 0.4836, 0.1316]], "relaxed_in": "r²SCAN", "starting_structure": "a measured one from the Crystallography Open Database"}, "ground_state": {"method": "r²SCAN", "program": "dft", "energy_above_hull_meV_per_atom": 1, "magnetic_order": "none"}, "notes_on_the_results": {"notes": ["Without the coupling, neither edge is a threefold level that lies clear of the other bands, so no split-off energy is given.", "Spins at the valence edge: the band's two branches lie 1.2 meV apart. The edge lies 0.051 Å⁻¹ from Γ, where time reversal makes them meet, and under 1 meV higher than the band there. Near Γ they have no splitting that is linear in k, or one with a coefficient under 0.05 eV Å. The fit gives about 0.012, which is too small to be resolved here.", "Spins at the conduction edge: the band's two branches lie within 1 meV of each other. Near Γ they have no splitting that is linear in k, or one with a coefficient under 0.05 eV Å."]}, "run_times": {"this_property": ["r²SCAN+SOC single point with band energies (80 atoms, 16 k-points, with a search for the band edges over many further k-points): 15 min on 16 vCPUs (Intel Xeon)."]}}